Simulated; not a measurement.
{"step": "Rh(hfac)(CO)2* → Rh(hfac)(CO)* + CO*", "covered_by": "CH3*, 4 in the cell, or 2.5 a nm²", "abbreviations": {"hfac": "hexafluoroacetylacetonate, C5HO2F6"}, "face": "Rh(111)", "about": "Part of a network of reactions for the thermal atomic layer deposition of Rh on itself. The slab was cut from the crystal at rev-vdW-DF2's lattice (a = 3.811 Å), and is 6.6 Å thick, with its lowest 50% of atoms held. In rev-vdW-DF2's tests of this slab with Cl, CO and an adatom, a finer k-mesh than the energies' moved an energy of adsorption by up to 0.01 eV (0.6%), a wider cell (where the site was the same) by 0.04 eV (2.1%), and more held layers by 0.06 eV (3.0%), where the percentages are of those energies' mean size. The clean slab has no moment in rev-vdW-DF2, but r²SCAN+rVV10 has a magnetic state that is 3 meV an atom lower, which isn't used.", "method": "Plane-wave PAW DFT in our DFT code. rev-vdW-DF2 made the structures and vibrations, from starts that learned potentials proposed, and r²SCAN+rVV10, optB88-vdW and RPBE are single points on those structures. optB88-vdW is close kin to rev-vdW-DF2, so their agreement shows little. RPBE has no dispersion, so it binds large fragments too weakly, to the slab and to each other. A star marks what is adsorbed. Energies are electronic, with no zero-point energy unless they say so. PET-MAD ran with D3 dispersion. The slab is Rh100, with its lowest 50 atoms held, in a cell of 1.57 nm² by 25 Å, with a dipole correction. Its k-mesh is 2×2 shifted for structures and 3×3 for energies, which are extrapolated from a Gaussian smearing of 0.2 eV. Each energy had a search for lower electronic states. rev-vdW-DF2's also tested for a magnet, and the other methods have spin only where it found one. In a bond or a structure the slab's atoms are marked (s) and the layer's (l), and z is from the slab's highest atom under the layer alone. Atoms count as bonded within 1.22 times the sum of their covalent radii plus 0.1 Å, and hollows of different stacking aren't told apart. Wavenumbers are with the slab held still, so by the reduced mass the stretch of a bond to one of its atoms is too low, by up to about half where that atom is much the lighter. The layer is held still too, so the stretch of a heavy atom's bond to one of its light atoms can be several times too low. The layer's copies are spectators, and whatever the equation names is added to them. Every structure has that same count, which stay whole on the slab but are arranged anew, and its energy is taken against the layer alone, as its own search arranged it, which needn't be the lowest way. What is added can squeeze the spectators into the rest of a small cell, which can cost more than on a wide face at this coverage. Only a metal atom that is added, bare or in a complex, may bond to spectators, and not if one of its ligands is their like. Any other bond to one counts as another species, and so as another step. Whether such a layer would form, or last at a process's temperature, isn't tested here. Each reactant and product is at its lowest found, in a cell of its own with the whole layer. But Rh(hfac)(CO)2* was sought by landing the free molecule, so a lower form may lie behind a barrier. A path may pass through such a form, and the values still count from the given one.", "the_layer_alone_in_rev-vdW-DF2": {"copies_by_their_bonds": {"C to 3 Rh": 4}}, "search": "The learned potential PET-MAD began 18 scans and 40 guesses with the bonds half made, tried tops in 80 further arrangements of the spectators, and refined the lowest. DFT tried 3 of its lowest paths, and a lower one may exist. Moves between sites, of the spectators too, are taken to be faster than the step.", "known_errors": ["Against 15 barriers of small molecules on Ru, Rh, Ir and NiAl, derived from measurements (three are those of functionals that match molecular beams, one of them RPBE), the mean absolute error was 0.41 eV (46% of the mean size) in rev-vdW-DF2, 0.50 (55%) in r²SCAN+rVV10, 0.35 (39%) in optB88-vdW and 0.16 (18%) in RPBE. On average rev-vdW-DF2 put the 7 from the gas 0.56 eV (77%) too low, the 5 splittings on the surface 0.29 eV (31%) too low and the 3 recombinations 0.28 eV (22%) too high. In rev-vdW-DF2, 29 differences between them of over 0.2 eV (0.87 on average) were 58% off, and 86% had the right sign. So rev-vdW-DF2 missed our pass mark (0.2 eV and 25%, with differences under 50% off and 85% right in sign). RPBE met it. Trends between faces are barely tested. No measured case had a halogen, a precursor or a large ligand, or was on Mo or a silicide.", "In all 26 whole reactions that were checked against tabulated enthalpies (of metal halides, carbonyls and RuO₄), all four methods put the way from the gaseous precursor to the film too far uphill, by a mean 1.6 to 1.9 eV a molecule (47% to 57% of the mean size). Their spread doesn't show this error, and how it's shared among the steps is unknown.", "That check is of clean faces. Among spectators only two values were checked, water's binding among O on Ru and CO's barrier to burning among O on Rh (with 0.44 of a layer, against the measured 0.5), and the mean absolute error was 0.18 eV (20% of the mean size) in rev-vdW-DF2, 0.33 (37%) in r²SCAN+rVV10, 0.18 (21%) in optB88-vdW and 0.27 (30%) in RPBE. These are too few for a pass.", "A lower arrangement may exist. A fragment that is no step's reactant has seldom had such a start.", "Of 161 random states and tops on covered faces, a search twice as long from another seed found one lower by over 0.1 eV for 29 (18%), by 1.12 eV at most, and only a higher one for 25. It found one for 1 of the 2 that had none.", "In 14 random cases with no spin in the narrower cells, VASP's r²SCAN+rVV10 gave the saddles' heights over their two ends within 0.008 eV of this program's on average (1.0% of their mean size), and 0.04 eV at worst."], "outcome": "The top is a saddle that was converged on DFT's forces, with a negative curvature along its mode. DFT relaxations from its two sides gave the structures before and after it. Those could stop at 0.05 eV/Å, so either may be a shelf and no true minimum.", "top_above_the_reactants_eV": {"covered": {"rev-vdW-DF2": 0.49, "r²SCAN+rVV10": 0.65, "optB88-vdW": 0.24, "RPBE": 0.1, "range": "0.55 eV, 149% of their mean size (0.41 eV without RPBE)"}, "clean": {"rev-vdW-DF2": 0.4, "r²SCAN+rVV10": 0.44, "optB88-vdW": 0.38, "RPBE": 0.27}}, "top_above_the_free_molecule_eV": {"covered": {"rev-vdW-DF2": -2.97, "r²SCAN+rVV10": -3.61, "optB88-vdW": -3.43, "RPBE": -0.33, "range": "3.28 eV, 127% of their mean size (0.64 eV without RPBE)", "signs": "agree"}, "clean": {"rev-vdW-DF2": -2.98, "r²SCAN+rVV10": -3.82, "optB88-vdW": -3.04, "RPBE": -0.14}}, "rise_of_the_top_from_the_clean_face_eV": {"rev-vdW-DF2": 0.02, "r²SCAN+rVV10": 0.21, "optB88-vdW": -0.39, "RPBE": -0.19, "range": "0.60 eV, 296% of their mean size (0.60 eV without RPBE)", "signs": "differ"}, "entrance": "PET-MAD pressed the molecule through the layer onto the slab and lifted it off in several ways, and DFT relaxed only the highest point of the lowest one or two, with the height of its centre held and springs that keep its bonds from stretching far, which can raise it. A point whose layer then moved by over 0.8 Å is passed over, so the easiest way in may be lower. It lay 3.6 Å from the slab, and at -0.67 eV against the free molecule in rev-vdW-DF2. So no clear barrier over the gas was seen, but the potential may hide one further in.", "rates": {"about": "By transition-state theory, at kT/h over the highest in free energy of the top and the two sides, with no tunnelling, diffusion or count of equivalent paths. Where two fragments meet, a constant is per site, and is to be multiplied by both coverages. The adsorbate's atoms vibrate harmonically on a rigid slab, with imaginary modes and those under 50 cm⁻¹ raised to that, which understates the entropy of what is loosely bound. They leave out the layer's own vibrations and the entropy of its arrangements. The products apart have no energy here, so no rise to them is counted.", "°C": [200, 300, 400], "forward": {"rev-vdW-DF2_zero_point_change_to_the_top_eV": -0.03, "rev-vdW-DF2_prefactor_over_the_top_at_300_°C_per_s": "2.2e+13", "log10_rate_constant_per_s": {"rev-vdW-DF2": [8.3, 9.3, 9.9], "r²SCAN+rVV10": [6.7, 7.9, 8.7], "optB88-vdW": [11.1, 11.5, 11.8], "RPBE": [12.5, 12.7, 12.8], "range": [5.8, 4.8, 4.1], "range_without_RPBE": [4.4, 3.6, 3.1]}}, "from_the_gas": {"about": "Of an ideal gas that is trapped at every collision, and then either leaves or takes this step, on 15 sites a nm². It assumes a free way to where the path begins, which may be a ready hole in the layer, so the real chance may be orders of magnitude lower.", "collisions_per_site_and_s_at_10_Pa": [4200.0, 3800.0, 3500.0], "log10_chance_per_collision_if_the_way_in_is_free": {"rev-vdW-DF2": [0.0, 0.0, 0.0], "r²SCAN+rVV10": [0.0, 0.0, 0.0], "optB88-vdW": [0.0, 0.0, 0.0], "RPBE": [-2.6, -3.2, -3.6], "range": [2.6, 3.2, 3.6], "range_without_RPBE": [0.0, 0.0, 0.0]}}}, "in_rev-vdW-DF2": {"apart": {"Rh(hfac)(CO)2*": "Rh to 3 Rh; C to 1 Rh (×5); O to 1 Rh"}, "along_the_path": {"before": {"eV_against_the_top_on_the_structures_mesh": -0.41, "parting_Rh1–C4_Å": 2.02, "bonded": "Rh to 3 Rh; C to 1 Rh (×5); O to 1 Rh"}, "top": {"eV_against_the_top_on_the_structures_mesh": 0.0, "parting_Rh1–C4_Å": 2.91, "bonded": "Rh to 3 Rh; C to 1 Rh (×4); C to 2 Rh"}, "after": {"eV_against_the_top_on_the_structures_mesh": -0.26, "parting_Rh1–C4_Å": 3.38, "bonded": "Rh to 3 Rh; C to 1 Rh (×3); C to 3 Rh; O to 1 Rh"}}, "at_the_top": {"bonds_to_the_slab_Å": {"Rh1–Rh(s)": [2.42, 2.66, 2.76], "C2–Rh(s)": [2.0], "C4–Rh(s)": [1.87, 2.51], "C7–Rh(s)": [2.26], "C8–Rh(s)": [2.23], "C10–Rh(s)": [2.17]}, "own_bonds_Å": {"Rh1–C2": 1.99, "C2–O3": 1.18, "C4–O5": 1.17, "Rh1–O6": 2.07, "O6–C7": 1.32, "C7–C8": 1.45, "C8–C10": 1.48, "Rh1–O11": 2.05, "C10–O11": 1.34, "C10–C12": 1.54, "C12–F13": 1.35, "C12–F14": 1.36, "C12–F15": 1.36, "C7–C16": 1.54, "C16–F17": 1.36, "C16–F18": 1.36, "C16–F19": 1.35}, "bader_charge_e": -0.96, "bader_charges_e": {"Rh1": 0.65, "C2": 0.82, "O3": -1.09, "C4": 0.87, "O5": -1.09, "O6": -1.0, "C7": 0.65, "C8": -0.09, "C10": 0.58, "O11": -1.0, "C12": 1.73, "F13": -0.64, "F14": -0.61, "F15": -0.65, "C16": 1.74, "F17": -0.64, "F18": -0.64, "F19": -0.61}, "work_function_eV": {"the_layer_alone": 4.51, "with_it": 5.46}, "wavenumbers_cm-1": "167i 41 53 55 58 66 70 72 81 84 93 116 153 167 182 200 211 213 222 234 268 288 335 344 378 402 406 424 438 445 474 492 499 509 558 572 596 633 649 715 764 801 884 979 1024 1060 1071 1081 1088 1154 1200 1206 1292 1368 1808 1898 3049", "to_the_nearest_spectators_Å": ["F15–H(l) 2.49", "F13–H(l) 2.54", "F18–H(l) 2.79"], "structure_Å": "Rh1 0.00 0.00 2.03; C2 -0.75 -1.84 2.14; O3 -1.12 -2.55 3.00; C4 -2.57 1.33 1.78; O5 -2.88 1.64 2.86; O6 1.89 -0.63 2.57; C7 2.93 0.16 2.39; C8 2.93 1.58 2.15; H9 3.84 2.10 2.46; C10 1.72 2.44 2.19; O11 0.48 1.96 2.36; C12 1.89 3.67 3.11; F13 0.88 4.56 2.95; F14 1.88 3.28 4.41; F15 3.06 4.33 2.91; C16 4.14 -0.39 3.18; F17 4.40 -1.69 2.88; F18 5.28 0.31 2.98; F19 3.86 -0.33 4.50; Rh(s) -0.59 -1.78 0.14; Rh(s) -1.96 0.59 0.18; Rh(s) 0.74 0.56 -0.21; Rh(s) -3.31 2.93 -0.01; Rh(s) 3.42 0.58 0.22; Rh(s) 2.06 2.90 0.10; H(l) 5.48 4.82 2.57; H(l) 1.41 7.01 2.57; H(l) 6.47 2.79 2.52"}}, "run_times": ["a search for a fragment's layers with the learned potential PET-MAD (200 atoms): 8,396 s on 16 vCPUs (Intel Xeon).", "anneals by molecular dynamics, and relaxations with a learned potential, and not DFT (116 atoms): 115 s on one shared H100.", "relaxations with a learned potential, and not DFT (116 atoms): 1 s on one shared H100.", "rev-vdW-DF2 relaxation of a slab in our DFT code, 5 runs (116 atoms): 98 to 709 s each on 16 vCPUs (AMD EPYC, Intel Xeon).", "rev-vdW-DF2 single point on a slab in our DFT code, with a search for lower electronic states, 4 runs (116 to 135 atoms): 235 to 1,912 s each on 16 vCPUs (AMD EPYC, Intel Xeon).", "a search for a fragment's poses with the learned potential PET-MAD (119 atoms): 3,265 s on 16 vCPUs (Intel Xeon).", "a search for a step's saddles with the learned potential PET-MAD, 2 runs (119 to 135 atoms): 1,345 to 1,807 s each on 16 vCPUs (Intel Xeon).", "a search for a fragment's poses among spectators with the learned potential PET-MAD (135 atoms): 2,412 s on 16 vCPUs (Intel Xeon).", "rev-vdW-DF2 search for a saddle and its ends in our DFT code, with the learned potential PET-MAD choosing the steps (135 atoms): 2,916 s on 16 vCPUs (Intel Xeon).", "r²SCAN+rVV10 single point on a slab in our DFT code, with a search for lower electronic states, 2 runs (116 to 135 atoms): 589 to 2,014 s each on 16 vCPUs (AMD EPYC, Intel Xeon).", "optB88-vdW single point on a slab in our DFT code, with a search for lower electronic states, 2 runs (116 to 135 atoms): 125 to 339 s each on 16 vCPUs (AMD EPYC, Intel Xeon).", "RPBE single point on a slab in our DFT code, with a search for lower electronic states, 2 runs (116 to 135 atoms): 168 to 366 s each on 16 vCPUs (AMD EPYC, Intel Xeon).", "rev-vdW-DF2 force constants of an adsorbate by finite differences in our DFT code, 4 runs (135 atoms): 1,108 to 2,110 s each on 16 vCPUs (AMD EPYC, Intel Xeon)."]}